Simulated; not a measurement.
{"material": "amorphous SiO₂/largely crystalline HfO₂ with an oxide layer of P", "family": "dipole layers between amorphous silica and largely crystalline hafnia", "design": {"dopant": "P", "codopant": null, "share": 50}, "added_cations_1e14_per_cm2": {"P": 7.26}, "method": "Learned potentials made this structure. NEP89 quenched the two films, and PET-MAD relaxed them, and then, with every mass set to 25 u, melted the middle of the stack at 5000 K, held it at 3200 K for 4.5 ps, cooled it to 1400 K in 9 ps and then to 100 K, and relaxed it. r²SCAN at 500 eV (PAW, Γ point, dipole correction) then relaxed it for up to 12 steps, towards 0.12 eV/Å. Atoms tagged 0 stayed where the potentials put them, and those tagged 2 moved as one body. The undoped stacks' and crystalline oxides' values were calculated beforehand in the DFT code, with the same PAW files. A threshold shift is the vacuum step of a blank, which is the same stack with a layer of HfO₂, less this stack's. In trials with P alone, no chain of bonds joined the silica to the hafnia in 3 of 16 cells. The shift of such a cell is that of two separate faces with the oxide between them, and not of a bonded gate stack.", "check_against_measurements": "This method missed its check: for six elements, differences between mean shifts were 0.32 V off, where 0.25 was allowed and predicting no change gives 0.44. That supports a large change's direction, and not its size. The other quantities are unchecked. No measured shift was compared for P.", "limits": "There is no silicon channel, gate metal or fixed charge, and the layer was put at the interface by hand. The potentials have no explicit long-range electrostatics. PET-MAD's energies favour large dipoles more than r²SCAN's do, so it probably exaggerates differences between layers. The slab's free faces can set its gap. The melt's height is fixed by an assumed volume for each oxide, which the added thickness mostly repeats.", "note": "This is one small glass. Its step scatters from glass to glass by 0.6 to 1.2 V, depending on the layer, so only the mean of many is a prediction. A state's shares are as the DFT code divides it among the atoms, and another division would give other shares.", "zero_of_the_shifts": "The blank only adds HfO₂ to HfO₂, which should shift nothing, yet its vacuum step lies 0.26 ± 0.05 V from that of the stack with no layer, for an unknown cause. So the zero of these shifts is unsure by about that much, and those from the blank were mostly more negative than the measured ones.", "threshold_shift_of_all_cells_V": {"mean": -0.386, "standard_error": 0.126, "cells": 123, "mean_from_the_stack_with_no_layer": -0.117}, "r2SCAN": {"vacuum_step_hafnia_less_silica_eV": 0.865, "slab_gap_eV": 3.44, "highest_filled_state_shares": {"O": 0.95, "Si": 0.0, "Hf": 0.05, "P": 0.0}, "lowest_empty_state_shares": {"O": 0.76, "Si": 0.23, "Hf": 0.0, "P": 0.01}, "threshold_shift_V": -2.809, "largest_force_left_eV_per_angstrom": 0.166, "dopants": {"P": {"effective_coordination_number": 3.89, "oxygen_bond_angstrom": 1.54, "share_of_its_oxygens_on_Si": 0.26, "share_of_its_oxygens_on_Hf": 0.68}}, "Si_O_Si_bridges": 44, "oxygens_on_one_Si": 8, "O_O_bonds": 0}, "structure_from_the_learned_potentials": {"cell_angstrom": [10.5, 10.5, 31.0], "elements": "O O O O O Si Si O Si Si Si Si O O O O O O Si O O O Si O Si Si O Si Si O O O O O O Si O O O O Si O O O O Si Si Si O O O Si Si Si O O O O O O O Si O O O Si O O Si Si O O Hf Hf O Hf Hf O Hf O O O O O Hf O O O O Hf O O Hf Hf Hf Hf Hf O Hf O O Hf Hf O O O O O O O O Hf O O Hf O Hf O O O O O Hf O O Hf O O O O O Hf O O O O Hf O Hf O O O Hf O O O O P O O O O P P O O P O P O O O O P O P O O O P O O", "tags": "1110001010101101001111000100110001011100111010110101001111011100011100002121211222111211111221211111222121112222222222212111111221222111211212221111111111111111111111111111", "positions_angstrom": [[7.416, 0.609, 10.165], [1.303, 8.233, 10.172], [9.719, 6.929, 10.56], [3.056, 2.138, 5.598], [9.836, 2.84, 7.891], [6.588, 8.017, 8.848], [8.711, 4.925, 12.238], [6.633, 6.939, 7.644], [2.816, 8.255, 9.647], [5.746, 5.693, 7.156], [7.723, 2.351, 13.569], [9.728, 3.36, 6.337], [9.551, 9.622, 10.633], [5.133, 2.911, 16.515], [7.892, 8.933, 8.693], [2.41, 0.196, 11.608], [4.562, 0.267, 6.766], [6.863, 2.815, 7.831], [6.862, 7.12, 11.887], [2.342, 2.825, 11.361], [6.745, 1.805, 12.426], [6.498, 7.498, 10.372], [1.737, 2.535, 6.432], [1.404, 1.349, 7.508], [3.181, 6.99, 7.011], [0.081, 5.561, 10.351], [0.522, 5.616, 8.84], [4.098, 9.515, 7.632], [10.423, 8.327, 10.971], [3.959, 9.331, 13.352], [2.936, 9.624, 8.784], [5.341, 8.984, 8.521], [10.031, 4.957, 6.462], [0.388, 1.49, 12.612], [1.696, 6.51, 6.61], [1.456, 1.478, 11.366], [3.73, 8.457, 10.967], [3.462, 6.664, 13.956], [3.284, 7.019, 8.646], [5.412, 4.876, 8.517], [3.792, 9.854, 11.808], [0.601, 1.525, 10.006], [8.566, 3.599, 13.078], [1.871, 3.975, 7.2], [3.98, 4.908, 12.002], [6.883, 3.196, 6.236], [2.437, 4.314, 11.942], [3.774, 5.114, 13.639], [3.531, 8.483, 6.509], [4.961, 4.424, 14.501], [0.426, 2.668, 5.476], [4.504, 7.901, 13.89], [5.512, 3.273, 8.631], [0.095, 1.511, 8.464], [9.52, 4.466, 10.898], [7.26, 5.553, 11.921], [1.437, 5.352, 11.221], [0.187, 2.825, 14.812], [6.562, 4.777, 6.107], [5.019, 0.271, 11.298], [8.119, 7.982, 12.506], [8.542, 10.165, 9.48], [9.449, 0.382, 8.366], [4.343, 6.039, 6.431], [8.344, 2.953, 5.629], [6.204, 1.33, 10.968], [5.641, 2.608, 10.119], [5.682, 7.416, 12.918], [0.892, 5.282, 7.302], [4.426, 1.811, 6.389], [4.299, 2.592, 7.812], [5.72, 2.302, 5.541], [7.368, 1.819, 25.094], [0.282, 8.373, 21.329], [2.116, 0.676, 25.513], [0.024, 5.249, 21.223], [3.868, 1.826, 25.093], [5.601, 4.267, 21.816], [0.856, 1.884, 16.694], [2.112, 5.929, 25.521], [0.365, 3.079, 23.515], [9.116, 8.369, 25.463], [3.577, 2.795, 20.204], [1.97, 4.646, 21.84], [3.704, 8.423, 21.256], [5.62, 0.675, 25.517], [0.069, 0.527, 17.753], [6.612, 4.964, 16.293], [4.516, 6.664, 20.988], [3.865, 1.373, 21.709], [9.023, 9.556, 21.796], [0.363, 5.604, 23.706], [3.863, 7.079, 25.091], [7.501, 8.172, 21.36], [9.116, 9.737, 23.984], [9.21, 0.329, 19.879], [7.175, 2.823, 21.504], [2.904, 3.9, 17.415], [4.172, 2.344, 18.251], [0.594, 10.029, 20.044], [9.113, 5.927, 25.524], [0.365, 1.822, 25.094], [5.617, 9.74, 23.988], [5.713, 9.023, 21.825], [5.615, 5.931, 25.52], [1.927, 7.418, 21.639], [9.283, 7.958, 14.81], [2.588, 10.193, 21.893], [7.368, 0.354, 23.696], [5.615, 3.118, 25.468], [9.116, 3.114, 25.476], [2.115, 9.743, 23.985], [2.112, 8.37, 25.457], [0.364, 8.33, 23.504], [7.366, 7.076, 25.093], [0.364, 0.357, 23.698], [9.115, 4.486, 24.001], [7.375, 3.077, 23.515], [5.612, 8.372, 25.463], [3.596, 6.271, 16.881], [3.866, 8.331, 23.505], [8.864, 1.239, 13.989], [1.739, 9.696, 18.288], [4.62, 0.236, 20.144], [8.934, 4.303, 21.89], [6.945, 5.99, 18.288], [9.055, 8.598, 19.482], [7.37, 8.326, 23.507], [3.864, 5.604, 23.708], [7.071, 6.738, 20.037], [3.869, 0.357, 23.701], [5.615, 4.492, 23.998], [2.117, 3.117, 25.468], [9.378, 6.956, 21.727], [8.651, 1.548, 21.284], [2.9, 8.786, 19.489], [0.364, 7.078, 25.09], [2.588, 1.207, 17.646], [3.815, 4.897, 21.009], [9.114, 0.67, 25.514], [8.828, 2.043, 18.824], [7.367, 5.603, 23.707], [2.112, 4.49, 23.997], [3.867, 3.079, 23.511], [9.535, 6.018, 13.149], [7.12, 10.207, 19.64], [0.352, 8.275, 17.712], [4.34, 7.744, 16.853], [10.192, 3.424, 17.328], [6.169, 2.12, 19.595], [8.727, 6.85, 17.733], [5.392, 0.616, 17.897], [9.38, 3.447, 18.64], [9.371, 7.58, 13.419], [5.015, 7.941, 15.443], [5.724, 1.538, 22.127], [9.792, 7.569, 18.558], [2.704, 5.606, 19.247], [5.913, 3.826, 15.619], [4.917, 4.793, 18.574], [6.871, 2.854, 14.853], [10.383, 3.88, 19.72], [5.502, 7.551, 17.799], [10.428, 1.516, 14.102], [0.068, 8.254, 12.609], [5.913, 0.592, 19.337], [8.146, 4.371, 18.662], [0.079, 6.68, 19.562], [2.339, 4.314, 13.603], [3.481, 5.175, 18.042], [0.618, 0.5, 15.001], [3.264, 8.775, 16.953]]}, "structure_after_r2SCAN": {"cell_angstrom": [10.5, 10.5, 31.0], "elements": "O O O O O Si Si O Si Si Si Si O O O O O O Si O O O Si O Si Si O Si Si O O O O O O Si O O O O Si O O O O Si Si Si O O O Si Si Si O O O O O O O Si O O O Si O O Si Si O O Hf Hf O Hf Hf O Hf O O O O O Hf O O O O Hf O O Hf Hf Hf Hf Hf O Hf O O Hf Hf O O O O O O O O Hf O O Hf O Hf O O O O O Hf O O Hf O O O O O Hf O O O O Hf O Hf O O O Hf O O O O P O O O O P P O O P O P O O O O P O P O O O P O O", "tags": "1110001010101101001111000100110001011100111010110101001111011100011100002121211222111211111221211111222121112222222222212111111221222111211212221111111111111111111111111111", "positions_angstrom": [[7.398, 0.608, 10.174], [1.276, 8.203, 10.124], [9.631, 6.969, 10.447], [3.056, 2.138, 5.598], [9.836, 2.84, 7.891], [6.588, 8.017, 8.848], [8.554, 4.916, 12.177], [6.633, 6.939, 7.644], [2.799, 8.252, 9.643], [5.746, 5.693, 7.156], [7.595, 2.373, 13.607], [9.728, 3.36, 6.337], [9.554, 9.635, 10.626], [4.7, 3.159, 16.216], [7.892, 8.933, 8.693], [2.316, 0.195, 11.538], [4.562, 0.267, 6.766], [6.863, 2.815, 7.831], [6.809, 7.187, 11.909], [2.203, 2.807, 11.462], [6.647, 1.739, 12.468], [6.479, 7.524, 10.372], [1.737, 2.535, 6.432], [1.404, 1.349, 7.508], [3.181, 6.99, 7.011], [-0.076, 5.556, 10.302], [0.522, 5.616, 8.84], [4.098, 9.515, 7.632], [10.396, 8.309, 10.924], [3.896, 9.479, 13.308], [2.936, 9.624, 8.784], [5.341, 8.984, 8.521], [10.031, 4.957, 6.462], [0.238, 1.394, 12.619], [1.696, 6.51, 6.61], [1.33, 1.462, 11.41], [3.69, 8.479, 10.965], [3.358, 6.804, 13.693], [3.284, 7.019, 8.646], [5.412, 4.876, 8.517], [3.723, 9.913, 11.753], [0.538, 1.562, 10.01], [8.432, 3.562, 12.961], [1.871, 3.975, 7.2], [3.788, 4.963, 11.829], [6.883, 3.196, 6.236], [2.272, 4.323, 11.956], [3.709, 5.251, 13.466], [3.531, 8.483, 6.509], [5.002, 4.649, 14.213], [0.426, 2.668, 5.476], [4.397, 8.028, 13.82], [5.512, 3.273, 8.631], [0.095, 1.511, 8.464], [9.271, 4.517, 10.758], [7.112, 5.602, 11.968], [1.191, 5.288, 11.264], [0.11, 2.97, 14.645], [6.562, 4.777, 6.107], [4.941, 0.305, 11.183], [8.122, 7.983, 12.483], [8.532, 10.173, 9.484], [9.449, 0.382, 8.366], [4.343, 6.039, 6.431], [8.344, 2.953, 5.629], [6.174, 1.332, 10.972], [5.659, 2.631, 10.12], [5.661, 7.614, 12.917], [0.892, 5.282, 7.302], [4.426, 1.811, 6.389], [4.299, 2.592, 7.812], [5.72, 2.302, 5.541], [7.044, 2.107, 24.878], [-0.05, 8.724, 21.18], [1.791, 0.963, 25.298], [-0.287, 5.56, 20.958], [3.543, 2.114, 24.878], [5.281, 4.53, 21.587], [0.763, 2.367, 16.661], [1.788, 6.217, 25.306], [0.04, 3.367, 23.299], [8.791, 8.657, 25.247], [3.228, 3.02, 20.027], [1.642, 4.91, 21.626], [3.351, 8.583, 21.049], [5.295, 0.963, 25.301], [-0.097, 1.05, 17.732], [6.378, 5.098, 16.222], [4.124, 6.851, 20.629], [3.598, 1.584, 21.488], [8.702, 9.896, 21.603], [0.038, 5.892, 23.491], [3.538, 7.367, 24.876], [7.179, 8.542, 21.135], [8.791, 10.025, 23.769], [8.978, 0.697, 19.619], [6.916, 3.154, 21.297], [2.38, 3.967, 17.208], [3.942, 2.524, 18.121], [0.322, 10.298, 19.836], [8.788, 6.215, 25.308], [0.04, 2.11, 24.879], [5.292, 10.028, 23.773], [5.335, 9.312, 21.556], [5.29, 6.219, 25.305], [1.523, 7.614, 21.308], [9.334, 7.875, 14.767], [2.27, 10.388, 21.68], [7.043, 0.642, 23.48], [5.29, 3.405, 25.253], [8.791, 3.402, 25.261], [1.79, 10.031, 23.769], [1.787, 8.658, 25.241], [0.04, 8.618, 23.288], [7.041, 7.364, 24.878], [0.04, 0.645, 23.483], [8.79, 4.774, 23.786], [7.05, 3.365, 23.3], [5.287, 8.659, 25.247], [3.214, 6.306, 16.634], [3.541, 8.619, 23.289], [8.754, 1.311, 14.08], [1.453, 9.982, 18.102], [4.348, 0.674, 19.742], [8.61, 4.627, 21.66], [6.674, 6.302, 18.136], [8.775, 8.897, 19.325], [7.045, 8.614, 23.291], [3.54, 5.891, 23.492], [6.761, 7.059, 19.862], [3.544, 0.645, 23.485], [5.29, 4.779, 23.783], [1.792, 3.404, 25.253], [9.091, 7.274, 21.456], [8.411, 1.906, 21.012], [2.689, 9.152, 19.271], [0.039, 7.366, 24.875], [2.428, 1.358, 17.478], [3.468, 5.068, 20.785], [8.789, 0.958, 25.299], [8.435, 2.355, 18.505], [7.042, 5.891, 23.492], [1.788, 4.778, 23.782], [3.542, 3.367, 23.296], [9.469, 5.965, 13.049], [6.886, 10.534, 19.496], [-0.007, 8.61, 17.531], [3.926, 7.795, 16.721], [9.874, 3.79, 17.112], [5.949, 2.477, 19.38], [8.271, 7.315, 17.469], [5.362, 0.967, 17.608], [9.07, 3.734, 18.435], [9.371, 7.52, 13.37], [4.764, 8.0, 15.391], [5.439, 1.796, 21.869], [9.426, 7.872, 18.335], [2.234, 5.764, 18.993], [5.707, 3.988, 15.484], [4.404, 4.8, 18.356], [6.734, 2.972, 14.838], [10.085, 4.036, 19.542], [5.008, 7.62, 17.75], [10.327, 1.575, 14.136], [0.073, 8.162, 12.544], [5.743, 0.948, 19.085], [7.897, 4.735, 18.532], [-0.402, 6.784, 19.17], [2.303, 4.416, 13.603], [2.996, 5.25, 17.826], [0.536, 0.654, 15.087], [2.844, 8.812, 16.722]]}, "run_times": ["melt and quench of 2 cells with the learned potential PET-MAD, 64 runs (172 atoms): 2,562 to 6,478 s each on 4 vCPUs (AMD EPYC, Intel Xeon).", "r²SCAN relaxation, 127 runs (172 atoms): 106 to 929 s each on 16 vCPUs (AMD EPYC, Intel Xeon).", "HSE06 single point, 4 runs (172 atoms): 365 to 768 s each on 16 vCPUs (AMD EPYC, Intel Xeon)."]}